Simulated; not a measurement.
{"formula": "C10H4Fe2O7S", "space_group": "P-1", "property": "orbital make-up of the electronic states", "method": {"name": "r²SCAN+rVV10, with Löwdin's projections of the states", "program": "our DFT code", "known_error": "In our tests on 61 crystals, our DFT code and VASP agreed within 0.05 eV on a centre and 1 point on a share nine times in ten, but another choice of orbitals often changes a share by 10 to 60% of itself, and typically moves a centre by 0.1 eV, or by 0.3 for an early metal's d and 0.7 for a metal's p."}, "notes": ["Our DFT code projects the states on free atoms' orbitals, made orthogonal by Löwdin's method, and our own script averages over energy, so counts and shares are approximate.", "A shell's centre is the mean energy of the middle 80% of its filled states, over all its element's atoms, and its marks are the means around their 10% and 90% points. Its count includes its share of the bonds, so a formally empty shell has one too.", "What a shell has below the lowest energy that is counted, as in the 2s bands of N, O and F, is left out, so its count can be short.", "Energies are from the valence-band top, and states are counted down to −12 eV. A shell may have gaps between its marks, so its centre is a mean and needn't be a level. Weight in a distant band can pull a mark far out, and the centre too.", "The shares of the highest filled and the lowest empty state are means over any states that are degenerate with them. Those within 0.3 eV can differ, since a flatter band nearby can outweigh that state.", "The rest of the states lies in shells that aren't named, such as most elements' outer s, or in no orbital, as between the atoms. Most metals' empty p shells aren't projected on, so their neighbours' counts and shares take in part of that weight.", "The remaining notes are on the crystal's structure and ground state.", "In a crystal of molecules, the gap in r²SCAN+rVV10 was typically 35 to 45% narrower than by G₀W₀ in our tests."], "values": {"filled_shells": {"Fe 3d": {"electrons_per_atom": 6.8, "centre_eV": -1.88, "lower_mark_eV": -5.9, "upper_mark_eV": -0.4}, "H 1s": {"electrons_per_atom": 0.6, "centre_eV": -4.69, "lower_mark_eV": -8.3, "upper_mark_eV": -2.1}, "C 2p": {"electrons_per_atom": 2.4, "centre_eV": -5.27, "lower_mark_eV": -7.8, "upper_mark_eV": -1.8}, "O 2p": {"electrons_per_atom": 4.4, "centre_eV": -5.83, "lower_mark_eV": -8.6, "upper_mark_eV": -2.1}, "S 3p": {"electrons_per_atom": 4.2, "centre_eV": -2.81, "lower_mark_eV": -6.6, "upper_mark_eV": -0.8}}, "shares_within_0.3_eV_of_the_valence_band_top_percent": {"Fe 3d": 52, "C 2p": 21, "O 2p": 14, "S 3p": 1, "the rest": 11}, "shares_within_0.3_eV_of_the_conduction_band_bottom_percent": {"Fe 3d": 49, "C 2p": 15, "S 3p": 12, "O 2p": 7, "the rest": 17}, "shares_of_the_highest_filled_state_percent": {"Fe 3d": 53, "C 2p": 21, "O 2p": 14, "S 3p": 1, "the rest": 11}, "shares_of_the_lowest_empty_state_percent": {"Fe 3d": 47, "S 3p": 16, "C 2p": 14, "O 2p": 6, "the rest": 17}}, "structure": {"cell": {"a": 6.545, "b": 6.696, "c": 15.482, "alpha": 86.47, "beta": 87.25, "gamma": 64.09}, "sites": [["Fe", "2i", 0.0963, 0.2882, 0.2927], ["Fe", "2i", 0.2256, 0.0594, 0.1589], ["H", "2i", 0.2406, -0.0213, 0.4842], ["H", "2i", 0.4006, 0.7083, 0.4489], ["H", "2i", 0.5141, -0.0955, 0.4344], ["H", "2i", 0.5412, -0.047, 0.2791], ["C", "2i", 0.0381, 0.9393, 0.3352], ["C", "2i", 0.032, 0.4875, 0.7831], ["C", "2i", 0.0532, 0.1978, 0.067], ["C", "2i", 0.0742, 0.6054, 0.613], ["C", "2i", 0.254, 0.9499, 0.3465], ["C", "2i", 0.3044, 0.3699, 0.3211], ["C", "2i", 0.3329, 0.7792, 0.1357], ["C", "2i", 0.3586, 0.8829, 0.4337], ["C", "2i", 0.3655, -0.0164, 0.2709], ["C", "2i", 0.4549, 0.0977, 0.1087], ["O", "2i", 0.0542, 0.7126, 0.9917], ["O", "2i", 0.0619, 0.1355, 0.6152], ["O", "2i", 0.1252, 0.3362, 0.829], ["O", "2i", 0.1742, 0.5414, 0.5502], ["O", "2i", 0.413, 0.5915, 0.1265], ["O", "2i", 0.3995, 0.8825, 0.9287], ["O", "2i", 0.4404, 0.4217, 0.3405], ["S", "2i", 0.0869, 0.8971, 0.7638]], "relaxed_in": "r²SCAN+rVV10", "starting_structure": "a measured one from the Crystallography Open Database"}, "ground_state": {"method": "r²SCAN+rVV10", "program": "our DFT code", "energy_above_hull_meV_per_atom": 321, "magnetic_order": "none"}, "notes_on_the_results": {"notes": ["The remaining notes are on the crystal's structure and ground state.", "Its volume ends 10% smaller than in the measured structure from which it began. The calculation leaves out thermal and zero-point expansion."]}, "run_times": {"this_property": ["Our DFT code, r²SCAN+rVV10 single point with density of states (48 atoms, 60 k-points, 360-point k-mesh for the density of states): 2.3 min on 16 vCPUs (AMD EPYC)."]}}